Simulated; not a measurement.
{"formula": "Rb2EuI4", "space_group": "Pbam", "property": "refractive index and optical absorption", "method": {"name": "r²SCAN+rVV10 by independent particles, moved to HSE06's gap, without excitons, local fields, phonons or spin–orbit coupling", "program": "dft", "known_error": "We have no test on magnets, and in our tests on 54 other crystals with direct gaps over 1.2 eV, it missed the refractive index measured below the gap by 3% on average."}, "notes": ["Spin–orbit coupling, which is left out, narrows the band gap by an estimated 0.30 eV, and may move the onsets by as much.", "The onsets share the error of HSE06's gap. In our tests on three rock-salt chalcogenides of divalent europium, HSE06's gap was 1 to 1.5 eV narrower than the measured one, and we have no test on its other compounds.", "The remaining notes are on the crystal's structure and ground state.", "r²SCAN can make the volume of a compound of divalent Eu 5% too small.", "r²SCAN puts europium's filled 4f states too high, so the real gap may be much wider than r²SCAN's.", "With spin–orbit coupling a gap in r²SCAN+rVV10 is usually too narrow, so it needn't be nearer the real one than the gap without.", "r²SCAN+rVV10 can choose the wrong magnetic order, or give one to a crystal that really has none."], "caution": "Some of these results are doubtful; see the notes after them.", "structure": {"cell": {"a": 9.085, "b": 14.446, "c": 4.954}, "sites": [["Rb", "4g", 0.0866, 0.3214, 0], ["Eu", "2b", 0, 0, 0.5], ["I", "4g", 0.2254, 0.053, 0], ["I", "4h", 0.1312, 0.7947, 0.5]], "relaxed_in": "r²SCAN+rVV10", "starting_structure": "a guess, made by putting other elements into another crystal's structure, and relaxing or resizing it with learned potentials"}, "values": {"refractive_index_at_long_wavelengths": 1.72, "electronic_permittivity": 2.97, "refractive_index_at_589_nm": 1.76, "refractive_index_at_589_nm_by_polarisation": {"along a": 1.75, "along b": 1.75, "along c": 1.77}, "birefringence_at_long_wavelengths": 0.012, "birefringence_at_589_nm": 0.017, "abbe_number": 30, "onset_of_direct_absorption_at_1_per_μm_eV": 3.56, "onset_above_band_gap_eV": 0.13, "onset_of_direct_absorption_at_10_per_μm_eV": 7.0, "direct_absorption_at_589_nm_per_μm": 0, "efficiency_of_an_ideal_solar_cell_0.5_μm_thick_by_direct_absorption_percent": 1.1}, "ground_state": {"method": "r²SCAN+rVV10", "program": "dft", "energy_above_hull_meV_per_atom": 7, "magnetic_order": "ferromagnetic", "kind_of_order_is_decided_in_this_method": false}, "notes_on_the_results": {"notes": ["Every transition is moved up by 2.08 eV, which makes the least direct gap 3.42 eV, as in HSE06. That is also its band gap.", "The transition across r²SCAN+rVV10's least direct gap, at Γ, is weak: its Kane energy 2|p|²/m is 0.14 eV, as a mean over polarisations (0.02 along a, 0.04 along b and 0.37 along c). That is summed over the 6 transitions within about 0.03 eV of the lowest. The first transition at that point whose mean Kane energy is 1 eV or more lies 2.92 eV higher.", "Some polarisation reaches 1 per μm at 3.47 eV, and at 3.92 eV all of them do, a spread of 0.45 eV. By axis, it is first reached at 3.69 eV along a, 3.92 eV along b and 3.47 eV along c.", "Up to 10 eV, the mean ε₂, smoothed by 0.1 eV, has peaks of 0.55 at 4.2 eV and 5.6 at 9.2 eV.", "The shift exceeds the gap that it corrects, so the strength of the absorption near the edge is uncertain. Where that absorption is strong, the index is uncertain too, even at long wavelengths. In a magnet one shift for all transitions is crude, and those within an ion's own shell, which colour many such crystals, are missing. If p, d or f levels of I form a band edge, spin–orbit coupling mixes them, which can brighten a weak or forbidden transition, though not one that parity forbids, and can shrink the spread between polarisations. r²SCAN+rVV10 misplaces the f levels of Eu, so the transitions from or to them are unreliable.", "The remaining notes are on the crystal's structure and ground state.", "The magnetic order is undecided, since the lowest states are too close to rank with confidence.", "The gap depends on the order: in r²SCAN+rVV10 and on the same k-points, another state, with opposed spins and no net moment, has a gap that is 0.08 eV wider."]}, "run_times": {"this_property": ["HSE06 single point with band energies (14 atoms, 18 k-points, bands at 6 k-points, spin-polarised): 67 s on 32 vCPUs (Intel Xeon).", "r²SCAN+rVV10 single point with independent-particle optics (14 atoms, 64 k-points, 240 bands, k·p interpolation between the k-points, spin-polarised): 2.9 min on 16 vCPUs (Intel Xeon).", "r²SCAN+rVV10 single point with independent-particle optics (14 atoms, 64 k-points, 1 k-point for the optics, 51 empty bands, spin-polarised): 92 s on 16 vCPUs (Intel Xeon).", "Together these used 1.8 vCPU-hours."]}}